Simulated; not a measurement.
{"fragment": "Al(CH3)2", "formula": "AlC2H6", "covered_by": "Ti*, 26 in the cell, or 19.0 a nm²", "face": "γ-TiAl(110)", "about": "Part of a network of reactions for the thermal atomic layer deposition of TiAl on itself. The slab was cut from the crystal at rev-vdW-DF2's lattice (a = 2.808, c = 4.064 Å), and is 8.4 Å thick, with its lowest 57% of atoms held and Al outermost. Its indices are those of the usual four-atom cell, whose a is √2 times that one. In rev-vdW-DF2 it had the lowest surface energy, by only 1 to 3%, of 8 endings of 5 low-index faces that aren't polar, each in its smallest cell, at chemical potentials midway between those of the film's equilibria with its two neighbouring solids. In rev-vdW-DF2's tests of this slab with Cl, CO and an adatom, a finer k-mesh than the energies' moved an energy of adsorption by up to 0.02 eV (1.3%), a wider cell (where the site was the same) by 0.02 eV (1.4%), and more held layers by 0.09 eV (6.0%), where the percentages are of those energies' mean size. The film is taken to be this form of the crystal, though it may grow in another, or be amorphous. The clean slab has no moment in rev-vdW-DF2, but r²SCAN+rVV10 has a magnetic state that is 5 meV an atom lower, which isn't used.", "method": "Plane-wave PAW DFT in our DFT code. rev-vdW-DF2 made the structures and vibrations, from starts that learned potentials proposed, and r²SCAN+rVV10, optB88-vdW and RPBE are single points on those structures. optB88-vdW is close kin to rev-vdW-DF2, so their agreement shows little. RPBE has no dispersion, so it binds large fragments too weakly, to the slab and to each other. A star marks what is adsorbed. Energies are electronic, with no zero-point energy unless they say so. PET-MAD ran with D3 dispersion. The slab is Al48Ti36, with its lowest 48 atoms held, in a cell of 1.37 nm² by 27.5 Å, with a dipole correction. Its k-mesh is 2×2 shifted for structures and 3×3 for energies, which are extrapolated from a Gaussian smearing of 0.2 eV. Each energy had a search for lower electronic states. rev-vdW-DF2's also tested for a magnet, and the other methods have spin only where it found one. In a bond or a structure the slab's atoms are marked (s) and the layer's (l), and z is from the slab's highest atom under the layer alone. Atoms count as bonded within 1.22 times the sum of their covalent radii plus 0.1 Å, and hollows of different stacking aren't told apart. Wavenumbers are with the slab held still, so by the reduced mass the stretch of a bond to one of its atoms is too low, by up to about half where that atom is much the lighter. The layer is held still too, so the stretch of a heavy atom's bond to one of its light atoms can be several times too low. The layer serves as the surface. Its atoms stay near their places in the lowest arrangement found in which all touch the slab, and none of the slab's moves by over about 1.8 Å. Each energy is taken against that layer alone. Whatever the equation names is added to the whole layer. Whether such a layer would form, or last at a process's temperature, isn't tested here.", "the_layer_alone_in_rev-vdW-DF2": {"copies_by_their_bonds": {"Ti to 4 Al and 1 Ti": 12, "Ti to 1 Al": 10, "Ti to 2 Al": 4}, "contacts_of_bonding_length_between_copies": {"Ti–Ti": 82}}, "known_errors": ["Against 9 binding energies of H, O and small molecules on Ru, Rh and Ir, derived from measurements, the mean absolute error was 0.33 eV (29% of the mean size) in rev-vdW-DF2, 0.49 (43%) in r²SCAN+rVV10, 0.33 (29%) in optB88-vdW and 0.29 (25%) in RPBE. In rev-vdW-DF2, all of them were too strong. RPBE's error is mostly that of NH₃ and two alkanes, which it binds too weakly or not at all. In rev-vdW-DF2, 7 differences between them of over 0.2 eV (0.61 on average) were 25% off, and 100% had the right sign. So rev-vdW-DF2 missed our pass mark (0.2 eV and 25%, with differences under 50% off and 85% right in sign). Trends between faces are barely tested. No measured case had a halogen, a precursor or a large ligand, or was on Mo or a compound.", "In all 26 whole reactions that were checked against tabulated enthalpies (of metal halides, carbonyls and RuO₄), all four methods put the way from the gaseous precursor to the film too far uphill, by a mean 1.6 to 1.9 eV a molecule (47% to 57% of the mean size). Their spread doesn't show this error, and how it's shared among the steps is unknown.", "That check is of clean faces. Among spectators only two values were checked, water's binding among O on Ru and CO's barrier to burning among O on Rh (with 0.44 of a layer, against the measured 0.5), and the mean absolute error was 0.18 eV (20% of the mean size) in rev-vdW-DF2, 0.33 (37%) in r²SCAN+rVV10, 0.18 (21%) in optB88-vdW and 0.27 (30%) in RPBE. These are too few for a pass.", "A lower arrangement may exist. A fragment that is no step's reactant has seldom had such a start.", "Of 161 random states and tops on covered faces, a search twice as long from another seed found one lower by over 0.1 eV for 29 (18%), by 1.12 eV at most, and only a higher one for 25. It found one for 1 of the 2 that had none.", "In 14 random cases with no spin in the narrower cells, VASP's r²SCAN+rVV10 gave the saddles' heights over their two ends within 0.008 eV of this program's on average (1.0% of their mean size), and 0.04 eV at worst."], "search": "The learned potential PET-MAD relaxed 112 starts, and then 64 changes to the lowest. Another learned potential relaxed the lowest again, with more starts. DFT relaxed 5 of the proposed structures.", "reaction": "Al(solid) + 2 CH4(g) → Al(CH3)2* + H2(g)", "its_energy_eV": {"covered": {"r²SCAN+rVV10": -3.0, "optB88-vdW": -2.67, "RPBE": -1.79, "signs": "agree"}}, "in_rev-vdW-DF2": {"bonded": "Al to 6 Ti; C to 2 Ti; H to 1 Ti; C to 1 Ti", "bonds_to_the_slab_Å": {"Al1–Ti(l)": [2.64, 2.66, 2.72, 2.75, 3.21, 3.22], "C2–Ti(l)": [2.32, 2.43], "H5–Ti(l)": [2.13], "C6–Ti(l)": [2.54]}, "own_bonds_Å": {"Al1–C2": 2.39, "C2–H3": 1.11, "C2–H4": 1.12, "C2–H5": 1.13, "Al1–C6": 2.09, "C6–H7": 1.11, "C6–H8": 1.1, "C6–H9": 1.12}, "bader_charge_e": "not given, as its basins were doubtful", "work_function_eV": {"the_layer_alone": 3.67, "with_it": 3.53}, "wavenumbers_cm-1": "85 102 127 167 196 206 220 273 288 348 491 554 564 635 663 1215 1256 1293 1339 1400 1414 2601 2768 2807 2916 2926 2965", "structure_Å": "Al1 0.00 0.00 2.97; C2 1.74 -1.19 4.09; H3 0.97 -1.07 4.88; H4 2.64 -0.68 4.51; H5 1.98 -2.29 4.17; C6 -1.43 -0.01 4.48; H7 -0.99 0.75 5.16; H8 -1.49 -0.95 5.05; H9 -2.49 0.35 4.39; Ti(l) 1.79 -2.52 2.06; Ti(l) 2.56 0.08 2.33; Ti(l) -2.55 -0.07 2.20; Ti(l) -0.27 -1.35 0.59; Ti(l) -0.30 1.41 0.67; Ti(l) 1.56 2.69 2.14"}, "notes": ["So that value says nothing of the layer's effect, and isn't given."], "doubts": ["Some of these results are doubtful; see the notes after them."], "notes_on_the_results": {"doubts": ["Al(CH3)2* moves distant atoms of the slab or the layer by up to 0.75 Å, so its energy may include a change of the face itself.", "In rev-vdW-DF2 1 of 5 starts of Al(CH3)2* didn't stay as they were. The lowest of those became Al(CH3)* + CH3*, 0.21 eV below the given state, which may be short-lived."]}, "run_times": ["a search for a fragment's layers with the learned potential PET-MAD (112 atoms): 2,841 s on 16 vCPUs (AMD EPYC).", "anneals by molecular dynamics, and relaxations with a learned potential, and not DFT (110 atoms): 113 s on one shared H100.", "relaxations with a learned potential, and not DFT, 2 runs (110 to 119 atoms): 1 to 32 s each on one shared H100.", "rev-vdW-DF2 relaxation of a slab in our DFT code, 7 runs (110 to 119 atoms): 134 to 859 s each on 16 vCPUs (AMD EPYC, Intel Xeon).", "rev-vdW-DF2 single point on a slab in our DFT code, with a search for lower electronic states, 5 runs (110 to 119 atoms): 116 to 636 s each on 16 vCPUs (AMD EPYC, Intel Xeon).", "a search for a fragment's poses with the learned potential PET-MAD (119 atoms): 1,138 s on 16 vCPUs (AMD EPYC).", "r²SCAN+rVV10 single point on a slab in our DFT code, with a search for lower electronic states, 2 runs (110 to 119 atoms): 227 to 676 s each on 16 vCPUs (AMD EPYC, Intel Xeon).", "optB88-vdW single point on a slab in our DFT code, with a search for lower electronic states, 2 runs (110 to 119 atoms): 69 to 79 s each on 16 vCPUs (AMD EPYC).", "RPBE single point on a slab in our DFT code, with a search for lower electronic states, 2 runs (110 to 119 atoms): 75 to 160 s each on 16 vCPUs (AMD EPYC, Intel Xeon).", "rev-vdW-DF2 force constants of an adsorbate by finite differences in our DFT code, 2 runs (119 atoms): 506 to 615 s each on 16 vCPUs (AMD EPYC)."]}